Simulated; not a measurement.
{"material": "Co(0001) on Ti-ended CaTiO₃(010) (orthorhombic perovskite structure)", "family": "metal films on oxides and halides", "design": {"metal": "Co(0001)", "substrate": "CaTiO3(010):Ti"}, "interface": "Co(0001) on Ti-ended CaTiO₃(010) (orthorhombic perovskite structure)", "metal_structure": "hcp", "model": "A clean film on a clean face, at 0 K. It is strained to a common cell with at least six of its atoms to a layer, and never to a smaller one or a multiple of that, even where the two lattices match, so it usually meets the face at many different sites. The work of adhesion is the work to part them, or twice the metal's surface energy if that is less. The contact angle follows from it by the Young–Dupré equation.", "method": "r²SCAN+rVV10 with PAW at 450 eV, in the DFT code. The learned potential PET-MAD searched for the face's reconstruction and the film's placing, and DFT relaxed the lowest that it found, with the ceramic's lower half held and the film's outer layers rigid. There is no dipole correction. Each material's crystal and surface energy, and an insulator's band edges, were calculated once beforehand, and aren't among this design's timed runs.", "check_against_measurements": {"summary": "The work of adhesion was compared with published wetting, mostly read at second hand (Harding 1970, Ogino 1973, Li 1992, Gladkikh 2015, and others). Nearly all is of liquid drops, whose works were divided by 0.78, the median ratio of the liquids' measured tensions to the calculated surface energies. On 46 pairs, changes were 0.73 J/m² off, against 0.84 for predicting none, but changes of substrate alone were no better than predicting none, and Fe, Co and Ni on silica came out about 1 J/m² too low. So the least change is supported only for a change of metal. A single contact angle, fitted to all pairs, does better, at 0.60. Pairs that reacted in the laboratory were left out, though some are allowed here, such as Ti on MgO. The angle was not scored, and the height and the barrier are unchecked. Three pairs that were found later, on Y₂O₃ and BaTiO₃, were missed by 0.4 to 0.6 J/m², and leave those figures nearly as they are. Only 16 of the listed crystals were compared, so the rest are unchecked, as are films of Sb, Bi and compounds.", "properties": {"work of adhesion": {"bar": "missed, with an error in a change of 0.73 J/m² where at most 0.45 was allowed, and 73% of signs right where 80% were needed", "least_change_taken_as_resolved": "0.8 J/m²"}}, "failed": {"a work of adhesion's change between two substrates": "an error in a change of 0.68 J/m², against a bar of 0.45 and 0.60 for predicting no change"}}, "known_limit": "The work to part is the strained film's, while the metal's surface energy is the unstrained one. The contact angle, the cap on the work of adhesion and any interface energy therefore mix the two, and may be biased where the strain changes the film's area by over 5%, as it does in this cell. The size of that bias wasn't calculated.", "warnings": ["This face's ending names its highest atoms, or an ionic crystal's highest cation, which needn't make up its whole outer plane.", "A barrier below about 1 eV may be no barrier at all, since r²SCAN's Fermi level stops near its own conduction edge, which lies up to 0.8 eV below HSE06's.", "The pair was screened for reactions by a potential with no spin, which can miss this metal's.", "There is no Hubbard U, and no spin unless the metal is a magnet, so electrons that pass to the oxide's cations are poorly described."], "work_of_adhesion_J_per_m2": 1.59, "work_to_part_J_per_m2": 1.59, "work_to_part_before_sides_relax_J_per_m2": 2.53, "work_to_part_by_PET_MAD_J_per_m2": 1.69, "given_back_as_sides_relax_J_per_m2": {"film": 0.3, "ceramic": 0.63}, "contact_angle_degrees": 112, "metal_surface_energy_J_per_m2": 2.55, "ceramic_surface_energy_mean_of_both_faces_J_per_m2": 1.47, "first_layer_above_highest_ceramic_atom_angstrom": 1.51, "first_layer_to_nearest_ceramic_atom": {"Co–Ca": {"least_angstrom": 3.67, "mean_angstrom": 4.33, "film_atoms": 21, "film_atoms_near_the_least": 2, "near_means_within_angstrom": 0.35}, "Co–O": {"least_angstrom": 1.96, "mean_angstrom": 2.27, "film_atoms": 21, "film_atoms_near_the_least": 15, "near_means_within_angstrom": 0.35}, "Co–Ti": {"least_angstrom": 2.35, "mean_angstrom": 2.7, "film_atoms": 21, "film_atoms_near_the_least": 12, "near_means_within_angstrom": 0.35}}, "in_the_top_angstrom_of_a_cell_of_the_bare_face": "4 O and 2 Ti", "area_angstrom2": 116.3, "film_principal_strains": [0.0617, -0.0083], "angle_as_laid_between_film_shortest_in_plane_bond_and_face_shortest_repeat_degrees": 11.5, "k_mesh": [3, 2, 1], "electron_barrier_with_HSE06_edges_eV": 0.48, "ceramic_HSE06_gap_on_its_mesh_eV": 3.94, "barrier_range_over_the_middle_atoms_eV": 0.26, "barrier_definition": "The bulk's HSE06 conduction edge, lined up on the electrostatic potential at the slab's middle atoms, less the slab's r²SCAN+rVV10 Fermi level. The range is the span of those atoms' line-ups. That span is between single sites of a thin, relaxed slab, and isn't the mean's error. In 173 test designs the innermost atoms alone moved the mean by at most about 0.25 eV.", "bulk_HSE06_and_r2SCAN_edges_seconds_on_16_CPUs": 83, "crystals": ["CaTiO₃ is indexed in Pnma, with a = 5.435 Å, b = 7.608 Å, c = 5.350 Å, as DFT relaxed it. It started from the Crystallography Open Database's entry 1567488, which PET-MAD relaxed first."], "structure_relaxed_by_PET_MAD": {"cell_angstrom": [[5.35, 5.435, 0.0], [-10.701, 10.869, 0.0], [0.0, 0.0, 32.218]], "elements": ["Ca", "Ca", "Ca", "Ca", "Ca", "Ca", "Ca", "Ca", "O", "O", "O", "O", "O", "O", "O", "O", "O", "O", "O", "O", "O", "O", "O", "O", "Ti", "Ti", "Ti", "Ti", "Ti", "Ti", "Ti", "Ti", "O", "O", "O", "O", "O", "O", "O", "O", "Ca", "Ca", "Ca", "Ca", "Ca", "Ca", "Ca", "Ca", "O", "O", "O", "O", "O", "O", "O", "O", "O", "O", "O", "O", "O", "O", "O", "O", "Ti", "Ti", "Ti", "Ti", "Ti", "Ti", "Ti", "Ti", "O", "O", "O", "O", "O", "O", "O", "O", "Ca", "Ca", "Ca", "Ca", "Ca", "Ca", "Ca", "Ca", "O", "O", "O", "O", "O", "O", "O", "O", "O", "O", "O", "O", "O", "O", "O", "O", "Ti", "Ti", "Ti", "Ti", "Ti", "Ti", "Ti", "Ti", "O", "O", "O", "O", "O", "O", "O", "O", "Ca", "Ca", "Ca", "Ca", "Ca", "Ca", "Ca", "Ca", "O", "O", "O", "O", "O", "O", "O", "O", "O", "O", "O", "O", "O", "O", "O", "O", "Ti", "Ti", "Ti", "Ti", "Ti", "Ti", "Ti", "Ti", "O", "O", "O", "O", "O", "O", "O", "O", "Co", "Co", "Co", "Co", "Co", "Co", "Co", "Co", "Co", "Co", "Co", "Co", "Co", "Co", "Co", "Co", "Co", "Co", "Co", "Co", "Co", "Co", "Co", "Co", "Co", "Co", "Co", "Co", "Co", "Co", "Co", "Co", "Co", "Co", "Co", "Co", "Co", "Co", "Co", "Co", "Co", "Co", "Co", "Co", "Co", "Co", "Co", "Co", "Co", "Co", "Co", "Co", "Co", "Co", "Co", "Co", "Co", "Co", "Co", "Co", "Co", "Co", "Co", "Co", "Co", "Co", "Co", "Co", "Co", "Co", "Co", "Co", "Co", "Co", "Co", "Co", "Co", "Co", "Co", "Co", "Co", "Co", "Co", "Co"], "positions_angstrom": [[-2.589, 5.704, 5.69], [-2.589, 11.138, 5.69], [-7.94, 11.138, 5.69], [2.761, 5.704, 5.69], [-5.434, 8.421, 5.691], [-5.434, 13.856, 5.691], [-0.084, 2.986, 5.691], [-0.084, 8.421, 5.691], [-2.329, 8.019, 5.5], [-7.679, 8.019, 5.5], [-7.679, 13.454, 5.5], [-2.329, 2.584, 5.5], [-0.345, 10.736, 5.5], [-5.696, 10.736, 5.5], [5.006, 5.302, 5.5], [-0.345, 5.302, 5.5], [-3.752, 9.766, 7.121], [-9.102, 9.766, 7.121], [1.599, 4.331, 7.121], [-3.752, 4.331, 7.121], [-4.272, 7.048, 7.121], [-4.272, 12.483, 7.121], [1.079, 1.613, 7.121], [1.079, 7.048, 7.121], [-2.675, 8.206, 7.351], [-8.026, 8.206, 7.351], [2.675, 2.772, 7.351], [-2.675, 2.772, 7.351], [-5.349, 5.489, 7.351], [-5.349, 10.924, 7.351], [0.002, 0.054, 7.351], [0.002, 5.489, 7.351], [-1.594, 6.518, 7.67], [-1.594, 11.953, 7.67], [-6.944, 11.953, 7.67], [3.757, 6.518, 7.67], [-1.079, 9.235, 7.67], [-6.43, 9.235, 7.67], [-6.43, 14.67, 7.67], [-1.079, 3.801, 7.67], [-2.64, 10.64, 9.345], [-7.991, 10.64, 9.345], [2.71, 5.206, 9.345], [-2.64, 5.206, 9.345], [-0.034, 7.923, 9.345], [-5.385, 7.923, 9.345], [-5.385, 13.358, 9.345], [-0.034, 2.488, 9.345], [-3.073, 8.249, 9.313], [-3.073, 13.683, 9.313], [2.278, 2.814, 9.313], [2.278, 8.249, 9.313], [-4.952, 5.531, 9.313], [-4.952, 10.966, 9.313], [-10.303, 10.966, 9.313], [0.398, 5.531, 9.313], [-1.118, 9.291, 10.911], [-6.469, 9.291, 10.911], [-6.469, 14.726, 10.911], [-1.118, 3.857, 10.911], [-1.557, 6.574, 10.911], [-1.557, 12.009, 10.911], [-6.907, 12.009, 10.911], [3.794, 6.574, 10.911], [0.005, 10.854, 11.201], [-5.346, 10.854, 11.201], [-5.346, 16.288, 11.201], [0.005, 5.419, 11.201], [-2.68, 8.137, 11.201], [-2.68, 13.571, 11.201], [-8.031, 13.571, 11.201], [2.67, 8.137, 11.201], [-4.233, 7.013, 11.523], [-4.233, 12.448, 11.523], [1.117, 1.579, 11.523], [1.117, 7.013, 11.523], [-3.793, 9.731, 11.523], [-9.143, 9.731, 11.523], [1.558, 4.296, 11.523], [-3.793, 4.296, 11.523], [-2.714, 5.645, 13.109], [-2.722, 11.108, 13.118], [-8.072, 11.069, 13.126], [2.622, 5.652, 13.134], [-5.332, 8.369, 13.111], [-5.301, 13.81, 13.117], [0.041, 2.922, 13.135], [0.062, 8.374, 13.119], [-2.248, 8.029, 13.128], [-7.637, 8.082, 13.139], [-7.623, 13.474, 13.159], [-2.265, 2.589, 13.162], [-0.407, 10.75, 13.128], [-5.755, 10.773, 13.146], [4.936, 5.335, 13.17], [-0.399, 5.306, 13.151], [-3.783, 9.72, 14.75], [-9.149, 9.762, 14.772], [1.574, 4.298, 14.8], [-3.775, 4.276, 14.733], [-4.234, 7.008, 14.717], [-4.227, 12.463, 14.717], [1.102, 1.584, 14.798], [1.107, 7.004, 14.778], [-2.664, 8.147, 14.973], [-8.055, 8.155, 15.045], [2.677, 2.727, 15.02], [-2.65, 2.726, 15.047], [-5.345, 5.419, 15.005], [-5.386, 10.876, 15.019], [-0.022, 0.002, 15.05], [-0.031, 5.46, 15.023], [-1.584, 6.541, 15.321], [-1.55, 12.024, 15.307], [-6.898, 12.002, 15.375], [3.785, 6.565, 15.407], [-1.108, 9.273, 15.312], [-6.463, 9.317, 15.343], [-6.468, 14.724, 15.392], [-1.105, 3.828, 15.381], [-2.626, 10.606, 16.836], [-8.016, 10.652, 16.968], [2.658, 5.229, 16.959], [-2.635, 5.203, 16.984], [-0.022, 7.98, 16.95], [-5.361, 7.872, 16.823], [-5.394, 13.388, 16.989], [-0.04, 2.509, 17.011], [-3.003, 8.224, 16.924], [-3.143, 13.752, 16.952], [2.317, 2.752, 16.968], [2.304, 8.249, 17.01], [-4.949, 5.466, 16.9], [-4.864, 11.079, 16.945], [-10.357, 10.959, 17.056], [0.292, 5.556, 16.97], [-1.009, 9.212, 18.738], [-6.436, 9.354, 18.292], [-6.498, 14.712, 18.769], [-1.196, 3.892, 18.792], [-1.688, 6.548, 18.781], [-1.56, 12.011, 18.27], [-6.763, 12.049, 18.726], [3.645, 6.491, 18.819], [-5.374, 5.426, 18.843], [-5.296, 10.74, 18.777], [-10.756, 10.825, 18.977], [0.006, 5.433, 18.881], [-2.78, 8.108, 18.826], [-2.474, 13.481, 18.826], [2.652, 2.655, 18.852], [2.604, 8.14, 18.971], [-4.463, 7.236, 18.968], [-4.165, 12.557, 19.313], [1.077, 1.605, 19.143], [0.934, 7.124, 19.067], [-3.572, 9.875, 19.06], [-9.036, 9.748, 19.311], [1.53, 4.296, 18.968], [-3.738, 4.496, 19.056], [8.536, 11.478, 20.802], [4.863, 7.725, 21.059], [2.401, 8.274, 21.325], [6.701, 9.643, 20.846], [4.04, 9.865, 20.79], [1.495, 10.39, 20.871], [-1.059, 11.212, 21.144], [5.961, 12.201, 20.892], [3.471, 12.164, 20.749], [0.677, 12.866, 20.83], [-1.797, 13.465, 21.175], [-4.361, 13.962, 20.697], [4.614, 14.335, 20.697], [2.272, 14.929, 20.874], [-0.161, 15.258, 21.072], [-2.712, 15.712, 20.893], [-5.149, 16.276, 21.296], [1.629, 17.147, 20.953], [-1.177, 17.483, 20.706], [-3.573, 18.046, 20.925], [-1.457, 19.995, 20.772], [4.286, 6.401, 22.887], [6.284, 8.237, 22.825], [3.863, 8.752, 22.893], [8.069, 9.994, 22.743], [5.421, 10.561, 22.724], [2.915, 10.96, 22.733], [0.48, 11.542, 22.798], [7.172, 12.192, 22.872], [4.623, 12.849, 22.734], [2.16, 13.317, 22.725], [-0.307, 13.789, 22.862], [-3.125, 14.401, 22.838], [0.896, 9.197, 22.798], [3.809, 15.11, 22.792], [1.31, 15.698, 22.845], [-1.271, 16.191, 22.789], [-3.612, 16.757, 22.89], [-2.34, 12.033, 22.885], [0.48, 18.0, 22.755], [-1.979, 18.548, 22.746], [-5.598, 14.771, 22.867], [8.322, 11.374, 24.714], [4.755, 7.751, 24.714], [2.207, 8.269, 24.714], [6.538, 9.563, 24.714], [3.991, 10.08, 24.714], [1.443, 10.598, 24.714], [-1.105, 11.115, 24.714], [5.774, 11.892, 24.714], [3.226, 12.409, 24.714], [0.678, 12.927, 24.714], [-1.869, 13.444, 24.714], [-4.417, 13.962, 24.714], [5.01, 14.221, 24.714], [2.462, 14.738, 24.714], [-0.086, 15.256, 24.714], [-2.634, 15.774, 24.714], [-5.182, 16.291, 24.714], [1.698, 17.068, 24.714], [-0.85, 17.585, 24.714], [-3.398, 18.103, 24.714], [-1.615, 19.914, 24.714], [4.415, 6.371, 26.718], [6.199, 8.182, 26.718], [3.651, 8.7, 26.718], [7.982, 9.994, 26.718], [5.434, 10.512, 26.718], [2.887, 11.029, 26.718], [0.339, 11.547, 26.718], [7.218, 12.323, 26.718], [4.67, 12.841, 26.718], [2.122, 13.358, 26.718], [-0.426, 13.876, 26.718], [-2.974, 14.393, 26.718], [1.103, 9.218, 26.718], [3.906, 15.17, 26.718], [1.358, 15.687, 26.718], [-1.19, 16.205, 26.718], [-3.738, 16.723, 26.718], [-2.209, 12.064, 26.718], [0.594, 18.016, 26.718], [-1.954, 18.534, 26.718], [-5.521, 14.911, 26.718]]}, "structure_relaxed_by_DFT": {"cell_angstrom": [[5.35, 5.435, 0.0], [-10.701, 10.869, 0.0], [0.0, 0.0, 32.218]], "elements": ["Ca", "Ca", "Ca", "Ca", "Ca", "Ca", "Ca", "Ca", "O", "O", "O", "O", "O", "O", "O", "O", "O", "O", "O", "O", "O", "O", "O", "O", "Ti", "Ti", "Ti", "Ti", "Ti", "Ti", "Ti", "Ti", "O", "O", "O", "O", "O", "O", "O", "O", "Ca", "Ca", "Ca", "Ca", "Ca", "Ca", "Ca", "Ca", "O", "O", "O", "O", "O", "O", "O", "O", "O", "O", "O", "O", "O", "O", "O", "O", "Ti", "Ti", "Ti", "Ti", "Ti", "Ti", "Ti", "Ti", "O", "O", "O", "O", "O", "O", "O", "O", "Ca", "Ca", "Ca", "Ca", "Ca", "Ca", "Ca", "Ca", "O", "O", "O", "O", "O", "O", "O", "O", "O", "O", "O", "O", "O", "O", "O", "O", "Ti", "Ti", "Ti", "Ti", "Ti", "Ti", "Ti", "Ti", "O", "O", "O", "O", "O", "O", "O", "O", "Ca", "Ca", "Ca", "Ca", "Ca", "Ca", "Ca", "Ca", "O", "O", "O", "O", "O", "O", "O", "O", "O", "O", "O", "O", "O", "O", "O", "O", "Ti", "Ti", "Ti", "Ti", "Ti", "Ti", "Ti", "Ti", "O", "O", "O", "O", "O", "O", "O", "O", "Co", "Co", "Co", "Co", "Co", "Co", "Co", "Co", "Co", "Co", "Co", "Co", "Co", "Co", "Co", "Co", "Co", "Co", "Co", "Co", "Co", "Co", "Co", "Co", "Co", "Co", "Co", "Co", "Co", "Co", "Co", "Co", "Co", "Co", "Co", "Co", "Co", "Co", "Co", "Co", "Co", "Co", "Co", "Co", "Co", "Co", "Co", "Co", "Co", "Co", "Co", "Co", "Co", "Co", "Co", "Co", "Co", "Co", "Co", "Co", "Co", "Co", "Co", "Co", "Co", "Co", "Co", "Co", "Co", "Co", "Co", "Co", "Co", "Co", "Co", "Co", "Co", "Co", "Co", "Co", "Co", "Co", "Co", "Co"], "positions_angstrom": [[-2.589, 5.704, 5.69], [-2.589, 11.138, 5.69], [-7.94, 11.138, 5.69], [2.761, 5.704, 5.69], [-5.434, 8.421, 5.691], [-5.434, 13.856, 5.691], [-0.084, 2.986, 5.691], [-0.084, 8.421, 5.691], [-2.329, 8.019, 5.5], [-7.679, 8.019, 5.5], [-7.679, 13.454, 5.5], [-2.329, 2.584, 5.5], [-0.345, 10.736, 5.5], [-5.696, 10.736, 5.5], [5.006, 5.302, 5.5], [-0.345, 5.302, 5.5], [-3.752, 9.766, 7.121], [-9.102, 9.766, 7.121], [1.599, 4.331, 7.121], [-3.752, 4.331, 7.121], [-4.272, 7.048, 7.121], [-4.272, 12.483, 7.121], [1.079, 1.613, 7.121], [1.079, 7.048, 7.121], [-2.675, 8.206, 7.351], [-8.026, 8.206, 7.351], [2.675, 2.772, 7.351], [-2.675, 2.772, 7.351], [-5.349, 5.489, 7.351], [-5.349, 10.924, 7.351], [0.002, 0.054, 7.351], [0.002, 5.489, 7.351], [-1.594, 6.518, 7.67], [-1.594, 11.953, 7.67], [-6.944, 11.953, 7.67], [3.757, 6.518, 7.67], [-1.079, 9.235, 7.67], [-6.43, 9.235, 7.67], [-6.43, 14.67, 7.67], [-1.079, 3.801, 7.67], [-2.64, 10.64, 9.345], [-7.991, 10.64, 9.345], [2.71, 5.206, 9.345], [-2.64, 5.206, 9.345], [-0.034, 7.923, 9.345], [-5.385, 7.923, 9.345], [-5.385, 13.358, 9.345], [-0.034, 2.488, 9.345], [-3.073, 8.249, 9.313], [-3.073, 13.683, 9.313], [2.278, 2.814, 9.313], [2.278, 8.249, 9.313], [-4.952, 5.531, 9.313], [-4.952, 10.966, 9.313], [-10.303, 10.966, 9.313], [0.398, 5.531, 9.313], [-1.118, 9.291, 10.911], [-6.469, 9.291, 10.911], [-6.469, 14.726, 10.911], [-1.118, 3.857, 10.911], [-1.557, 6.574, 10.911], [-1.557, 12.009, 10.911], [-6.907, 12.009, 10.911], [3.794, 6.574, 10.911], [0.005, 10.854, 11.201], [-5.346, 10.854, 11.201], [-5.346, 16.288, 11.201], [0.005, 5.419, 11.201], [-2.68, 8.137, 11.201], [-2.68, 13.571, 11.201], [-8.031, 13.571, 11.201], [2.67, 8.137, 11.201], [-4.233, 7.013, 11.523], [-4.233, 12.448, 11.523], [1.117, 1.579, 11.523], [1.117, 7.013, 11.523], [-3.793, 9.731, 11.523], [-9.143, 9.731, 11.523], [1.558, 4.296, 11.523], [-3.793, 4.296, 11.523], [-2.713, 5.646, 13.106], [-2.711, 11.106, 13.114], [-8.079, 11.09, 13.121], [2.612, 5.669, 13.131], [-5.316, 8.37, 13.109], [-5.305, 13.816, 13.117], [0.028, 2.934, 13.133], [0.065, 8.38, 13.117], [-2.248, 8.031, 13.117], [-7.63, 8.082, 13.122], [-7.616, 13.483, 13.14], [-2.27, 2.605, 13.134], [-0.412, 10.764, 13.108], [-5.77, 10.77, 13.124], [4.923, 5.334, 13.14], [-0.405, 5.324, 13.137], [-3.795, 9.723, 14.69], [-9.163, 9.753, 14.717], [1.562, 4.3, 14.772], [-3.783, 4.29, 14.708], [-4.236, 7.017, 14.703], [-4.23, 12.451, 14.697], [1.116, 1.572, 14.735], [1.103, 7.013, 14.745], [-2.657, 8.148, 14.98], [-8.038, 8.164, 15.005], [2.666, 2.728, 15.012], [-2.667, 2.709, 15.061], [-5.316, 5.426, 14.993], [-5.353, 10.873, 14.982], [-0.018, 0.006, 15.016], [-0.029, 5.454, 15.023], [-1.59, 6.56, 15.344], [-1.564, 12.04, 15.296], [-6.877, 12.012, 15.357], [3.788, 6.566, 15.358], [-1.115, 9.279, 15.298], [-6.484, 9.318, 15.332], [-6.482, 14.734, 15.381], [-1.11, 3.845, 15.366], [-2.546, 10.609, 16.824], [-8.012, 10.691, 16.911], [2.675, 5.215, 16.939], [-2.638, 5.168, 16.972], [-0.016, 7.974, 16.954], [-5.374, 7.886, 16.829], [-5.448, 13.335, 16.947], [-0.084, 2.514, 17.017], [-3.085, 8.315, 16.916], [-3.215, 13.784, 16.923], [2.264, 2.716, 16.948], [2.294, 8.222, 16.962], [-4.959, 5.483, 16.868], [-4.814, 10.992, 16.929], [-10.31, 11.002, 16.999], [0.351, 5.573, 16.946], [-1.14, 9.298, 18.592], [-6.516, 9.358, 18.279], [-6.48, 14.699, 18.625], [-1.144, 3.892, 18.723], [-1.676, 6.563, 18.646], [-1.559, 12.073, 18.272], [-6.797, 12.028, 18.606], [3.719, 6.535, 18.69], [-5.335, 5.445, 18.81], [-5.37, 10.745, 18.693], [-10.775, 10.801, 18.841], [0.03, 5.427, 18.832], [-2.732, 8.065, 18.776], [-2.618, 13.474, 18.695], [2.642, 2.668, 18.822], [2.635, 8.153, 18.987], [-4.401, 7.16, 18.943], [-4.194, 12.477, 19.194], [1.052, 1.654, 19.264], [0.876, 7.181, 19.146], [-3.84, 9.786, 19.468], [-9.124, 9.815, 19.386], [1.597, 4.341, 18.963], [-3.746, 4.442, 19.002], [8.715, 11.33, 20.898], [5.209, 7.497, 20.912], [2.596, 8.112, 21.341], [6.883, 9.622, 20.928], [4.313, 9.764, 20.929], [1.61, 10.232, 20.942], [-0.986, 10.866, 21.188], [6.097, 11.976, 21.044], [3.42, 12.039, 20.913], [0.851, 12.58, 20.905], [-1.577, 13.142, 21.146], [-4.176, 13.711, 20.854], [4.893, 14.066, 20.536], [2.552, 14.487, 21.101], [0.1, 14.957, 21.071], [-2.365, 15.44, 20.924], [-4.76, 15.967, 21.181], [1.9, 16.849, 20.868], [-0.811, 17.394, 20.912], [-3.189, 17.933, 21.08], [-1.332, 19.831, 20.948], [4.656, 6.09, 22.893], [6.45, 7.99, 22.911], [4.014, 8.413, 23.035], [8.222, 9.704, 22.888], [5.633, 10.261, 22.874], [3.017, 10.613, 22.865], [0.515, 11.185, 22.92], [7.446, 11.952, 22.986], [4.748, 12.493, 22.87], [2.236, 12.963, 22.874], [-0.239, 13.527, 22.983], [-2.842, 14.091, 22.907], [1.106, 8.843, 22.908], [4.043, 14.766, 22.941], [1.492, 15.361, 22.987], [-1.032, 15.916, 22.908], [-3.491, 16.477, 23.02], [-2.144, 11.729, 22.993], [0.728, 17.687, 22.853], [-1.741, 18.272, 22.919], [-5.326, 14.575, 22.949], [8.568, 11.235, 24.933], [5.002, 7.612, 24.933], [2.454, 8.13, 24.933], [6.785, 9.424, 24.933], [4.237, 9.941, 24.933], [1.689, 10.459, 24.933], [-0.859, 10.977, 24.933], [6.021, 11.753, 24.933], [3.473, 12.27, 24.933], [0.925, 12.788, 24.933], [-1.623, 13.306, 24.933], [-4.171, 13.823, 24.933], [5.256, 14.082, 24.933], [2.708, 14.6, 24.933], [0.16, 15.117, 24.933], [-2.387, 15.635, 24.933], [-4.935, 16.152, 24.933], [1.944, 16.929, 24.933], [-0.604, 17.446, 24.933], [-3.152, 17.964, 24.933], [-1.368, 19.776, 24.933], [4.662, 6.232, 26.937], [6.445, 8.044, 26.937], [3.898, 8.561, 26.937], [8.229, 9.855, 26.937], [5.681, 10.373, 26.937], [3.133, 10.89, 26.937], [0.585, 11.408, 26.937], [7.464, 12.184, 26.937], [4.917, 12.702, 26.937], [2.369, 13.219, 26.937], [-0.179, 13.737, 26.937], [-2.727, 14.255, 26.937], [1.35, 9.079, 26.937], [4.152, 15.031, 26.937], [1.604, 15.549, 26.937], [-0.944, 16.066, 26.937], [-3.491, 16.584, 26.937], [-1.963, 11.926, 26.937], [0.84, 17.878, 26.937], [-1.708, 18.395, 26.937], [-5.275, 14.772, 26.937]]}, "notes_on_the_results": {"warnings": ["The ceramic's top, from which the height is taken, is at its highest O, and 0.38 Å above the bare face's. Of the atoms in its outer 1 Å, 6 of 16 O have risen by 0.10 to 0.38 Å, 3 of 8 Ti have risen by 0.11 to 0.26 Å and 4 of 16 O have sunk by 0.13 to 0.29 Å. The rest have kept their heights within 0.1 Å."]}, "run_times": ["search of a film's placings with PET-MAD (244 atoms): 345 s on 16 vCPUs (AMD EPYC).", "r²SCAN+rVV10 relaxation of a slab (244 atoms): 3,913 s on 60 vCPUs (Intel Xeon).", "r²SCAN+rVV10 relaxation of a slab, 5 runs (84 to 160 atoms): 240 to 5,117 s each on 16 vCPUs (AMD EPYC, Intel Xeon).", "r²SCAN+rVV10 levels of a slab (244 atoms): 399 s on 60 vCPUs (AMD EPYC)."]}